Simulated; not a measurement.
{"formula": "Hf4C3S", "space_group": "R-3m", "property": "electric field gradients and quadrupole couplings", "method": {"name": "r²SCAN", "program": "dft", "known_error": "In our tests on 74 crystals, 83 quadrupole couplings of various elements lay typically 10% from the measured ones, and within 25% four times in five, though small ones can be far off."}, "notes": ["The gradients are for atoms at rest. Vzz is the tensor's principal value of largest size. A coupling is the size of eQVzz/h, for the isotope's tabulated quadrupole moment Q (Stone, IAEA, INDC(NDS)-0833, 2021). A site's number counts its element's sites in the structure's order.", "Spin–orbit coupling is left out, which can move the gradients at and beside Hf. In our tests it moved some heavy elements' by next to nothing, and Bi's in Bi₂Se₃ by over half."], "structure": {"cell": {"a": 3.355, "c": 33.956}, "sites": [["Hf", "6c", 0, 0, 0.1117], ["Hf", "6c", 0, 0, 0.3705], ["C", "3a", 0, 0, 0], ["C", "6c", 0, 0, 0.2533], ["S", "3b", 0, 0, 0.5]], "relaxed_in": "r²SCAN", "starting_structure": "a calculated one, made by putting other elements into a structure from the Materials Project or the Crystallography Open Database and relaxing it with the learned potential PET-OMat"}, "values": {"sites": {"Hf1": {"Vzz_1e21_V_per_m2": 10.9, "asymmetry": 0.0, "isotope": "177Hf", "quadrupole_coupling_size_MHz": 886, "highest_NQR_line_MHz": 190}, "Hf2": {"Vzz_1e21_V_per_m2": 1.57, "asymmetry": 0.0, "isotope": "177Hf", "quadrupole_coupling_size_MHz": 128, "highest_NQR_line_MHz": 27.4}, "C1": {"Vzz_1e21_V_per_m2": 0.83, "asymmetry": 0.0}, "C2": {"Vzz_1e21_V_per_m2": 0.65, "asymmetry": 0.0}, "S": {"Vzz_1e21_V_per_m2": 3.47, "asymmetry": 0.0, "Vzz_axis": "along c", "isotope": "33S", "quadrupole_coupling_size_MHz": 5.83, "highest_NQR_line_MHz": 2.91}}}, "ground_state": {"method": "r²SCAN", "program": "dft", "energy_above_hull_meV_per_atom": 50, "magnetic_order": "none"}, "notes_on_the_results": {"notes": ["By Löwdin's projections, S's p orbital along the axis of Vzz holds 1.53 electrons, and the two across it 1.60 each on average. These counts move charge from anions to cations, so they compare only between sites with like neighbours, and to about 0.03 electron. In our tests an imbalance of under 0.2 electron followed the gradient poorly.", "At Hf1, Hf2, C1 and C2, a coarser mesh of k-points may change the gradient by up to a quarter, or by 0.04 × 10²¹ V/m² where it is small.", "The remaining notes are on the crystal's structure and ground state.", "Another structure of this formula, one from OQMD in space group P6_3/mmc, lies 36 meV per atom below the crystal."]}, "run_times": {"this_property": ["r²SCAN single point with electric field gradients, 2 runs (8 atoms): 13 s (2,000 k-points) and 18 s (3,456 k-points) on 16 vCPUs (AMD EPYC).", "r²SCAN single point (8 atoms, 1,024 k-points): 26 s on 4 vCPUs (AMD EPYC).", "Together these used 10 vCPU-minutes."]}}